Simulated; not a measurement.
{"formula": "MnSc2CrO6", "space_group": "P2_1/c", "property": "relaxed structure and formation energy", "method": {"name": "r²SCAN+U (U = 1.7 eV on Mn and 1 eV on Cr)", "program": "dft", "known_error": "On oxides and halides with a U in our tests, it missed measured formation enthalpies by 0.03 eV per atom and volumes by 1% on average. Its competing phases and elements may have used one too. Put on one zero, their energies agreed within 0.13 meV per atom in nine of ten, but about one magnetic run in fifty ended in another state."}, "notes": ["The hull is built from a list of measured and predicted phases of these elements, in the same method. Most of those were relaxed by a learned potential and then loosely by DFT, which in a few left the potential's cell as it was.", "The energies of the metals with a U, and of O₂, F₂ and Cl₂, each have a shift that is fitted to measured formation enthalpies.", "A label such as O1 counts that element's sites, in the structure's order.", "Our list of phases has no other structure of this formula, so none was compared.", "In our tests on oxides, the gap in r²SCAN with a U missed measured ones by 0.5 eV on average, and was about as often too wide as too narrow.", "r²SCAN+U can choose the wrong magnetic order, or give one to a crystal that really has none."], "caution": "Some of these results are doubtful; see the notes after them.", "structure": {"cell": {"a": 4.953, "b": 5.276, "c": 9.461, "beta": 123.51}, "sites": [["Cr", "2a", 0, 0, 0], ["Mn", "2d", 0.5, 0, 0.5], ["Sc", "4e", 0.226, 0.068, 0.7566], ["O", "4e", 0.1123, 0.1982, 0.4147], ["O", "4e", 0.24, 0.7015, 0.4295], ["O", "4e", 0.382, 0.0728, 0.2322]], "relaxed_in": "r²SCAN+U (U = 1.7 eV on Mn and 1 eV on Cr)", "before_relaxation": {"source": "a guess, made by putting other elements into a known structure and scaling its cell", "space_group": "P2_1/c", "cell": {"a": 5.128, "b": 5.468, "c": 9.119, "beta": 123.42}, "sites": [["Cr", "2a", 0, 0, 0], ["Mn", "2d", 0.5, 0, 0.5], ["Sc", "4e", 0.2178, 0.0731, 0.7456], ["O", "4e", 0.1288, 0.1837, 0.4342], ["O", "4e", 0.2451, 0.7016, 0.4223], ["O", "4e", 0.402, 0.062, 0.261]]}}, "values": {"formation_energy_eV_per_atom": -3.044, "energy_above_hull_meV_per_atom": 39, "band_gap_eV": 1.67, "gap_is_direct": false, "least_direct_gap_eV": 1.7, "density_g_per_cm3": 4.72, "volume_Å3_per_atom": 10.31, "magnetic_order": "antiferromagnetic", "kind_of_order_is_decided_in_this_method": true, "net_moment_μB_per_formula_unit": 0.0, "dimensions_of_bonding": 3, "is_polar": false, "nearest_neighbours_Å": {"Mn–O": 1.91, "Cr–O": 1.97, "Sc–O": 2.03}, "neighbours": {"Cr": "6 O (2 at 1.97, 2 at 1.99 and 2 at 2.00 Å) [CrO₆ octahedron, angles 85 to 95°]", "Mn": "6 O (2 at 1.91, 2 at 1.93 and 2 at 2.30 Å) [MnO₆ octahedron, uneven bonds, angles 82 to 98°]", "Sc": "7 O (6 at 2.03 to 2.33 and 1 at 2.76 Å) [1 more O at 3.04 Å]", "O1": "1 Mn at 1.93 Å, 1 Cr at 2.00 Å and 2 Sc at 2.10 and 2.24 Å", "O2": "1 Mn at 1.91 Å, 1 Cr at 1.97 Å and 3 Sc (1 at 2.14, 1 at 2.33 and 1 at 2.76 Å)", "O3": "1 Cr at 1.99 Å, 2 Sc at 2.03 and 2.11 Å and 1 Mn at 2.30 Å"}, "shortest_distances_of_other_pairs_Å": {"Mn–Sc": 2.98, "Cr–Sc": 3.06, "Sc–Sc": 3.42, "Cr–Mn": 3.62}, "lowest_mixture_of_other_formulas": [{"formula": "Sc3CrO6", "space_group": "R-3", "share_of_atoms": 0.667, "formation_energy_eV_per_atom": -3.561, "structure_is_from": "Alexandria"}, {"formula": "Mn3CrO6", "space_group": "Ia-3", "share_of_atoms": 0.333, "formation_energy_eV_per_atom": -2.129, "structure_is_from": "our own calculations"}], "energy_above_that_mixture_meV_per_atom": 39}, "notes_on_the_results": {"notes": ["DFT reaches this structure both by itself and after a learned potential has taken the relaxation's first steps. No distortion of lower symmetry was looked for, except any that an order of spins or orbitals brings, so the crystal may be unstable against one.", "Through its 6 O, Cr shares edges with 6 Sc, and corners with 6 Mn and 2 Sc. Through its 6 O, Mn shares faces with 2 Sc, edges with 2 Sc, and corners with 6 Cr and 4 Sc. Through its 7 O, Sc shares a face with 1 Mn, edges with 3 Cr, 1 Mn and 3 Sc, and corners with 1 Cr, 2 Mn and 4 Sc.", "The formation energy is relative to Mn's fitted energy, hcp Sc (ferromagnetic in r²SCAN, unlike the real metal; the moments lower that metal by about 40 meV per Sc atom), Cr's fitted energy and O₂'s fitted energy.", "Occupations of the d shells' natural orbitals, out of 1 for each spin, with U = 1 eV on Cr and 1.7 eV on Mn: Cr, majority 0.98, 0.97 × 2, 0.31, 0.30 and minority 0.25, 0.23, 0.10 × 2, 0.08; Mn, majority 0.99 × 3, 0.98, 0.47 and minority 0.25, 0.15, 0.09, 0.06 × 2.", "The electrons with a U may settle in several states, and this is the lowest that a search found in this cell.", "The band gap is indirect, from the zone-boundary point k = (0, 0, 0.5) to Γ. The least direct gap lies at the zone-boundary point k = (0, 0, 0.5). Here k is in the reciprocal axes of the conventional cell."]}, "run_times": {"relaxation_and_ground_state": ["The learned potential PET-OMat, first guess at the structure, which DFT may not use (20 atoms): 14 s on 4 vCPUs (AMD EPYC).", "r²SCAN+U single point, 13 runs (20 atoms, spin-polarised): from 15 s (24 k-points, light settings) to 36 s (54 k-points) on 4 vCPUs (AMD EPYC), summing to 5.3 min.", "r²SCAN+U single point, 24 runs (spin-polarised): from 7 s (20 atoms, 48 k-points, light settings) to 95 s (40 atoms, 96 k-points) on 16 vCPUs (AMD EPYC), summing to 11 min.", "r²SCAN+U search for the lowest filling of the orbitals, 3 runs (20 atoms, 12 k-points, spin-polarised, light settings): 15 to 35 s each on 4 vCPUs (AMD EPYC), summing to 84 s.", "r²SCAN+U relaxation, 5 runs (spin-polarised): from 19 s (20 atoms, 48 k-points, 5 steps) to 54 s (20 atoms, 192 k-points, 5 steps) on 16 vCPUs (AMD EPYC), summing to 2.7 min.", "r²SCAN+U single point with band energies, 2 runs (20 atoms, 192 k-points, spin-polarised): 30 s (bands at 14 k-points) and 46 s (bands at 186 k-points) on 16 vCPUs (AMD EPYC).", "Together these used 4.6 vCPU-hours."]}}